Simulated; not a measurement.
{"formula": "NaLiAg2Cl4", "space_group": "Pmn2_1", "property": "relaxed structure and formation energy", "method": {"name": "r²SCAN+rVV10", "program": "dft"}, "notes": ["A learned potential took the relaxation's first steps, and DFT finished it. No distortion of lower symmetry was looked for, except any that an order of spins or orbitals brings, so the crystal may be unstable against one.", "The hull is built from a list of measured and predicted phases of these elements, in the same method. Most of those were relaxed by a learned potential and then loosely by DFT, which in a few left the potential's cell as it was.", "In our tests the cohesive energies of 22 transition metals missed by 0.4 eV per atom on average, and a compound carries its elements' errors in proportion.", "A label such as Cl1 counts that element's sites, in the structure's order.", "The formation energy is relative to bcc Na, bcc Li, fcc Ag and Cl₂ molecules.", "Our list of phases has no other structure of this formula, so none was compared.", "r²SCAN+rVV10 puts Cu's and Ag's filled d levels too high, so such a compound's gap is typically 1 to 2 eV too narrow, and can close."], "caution": "Some of these results are doubtful; see the notes after them.", "structure": {"cell": {"a": 10.818, "b": 5.473, "c": 5.473}, "sites": [["Na", "2a", 0, 0.2509, 0], ["Li", "2a", 0, 0.7567, 0.4945], ["Ag", "4b", 0.25, 0.2499, 0.5005], ["Cl", "2a", 0, 0.2475, 0.5003], ["Cl", "2a", 0, 0.7506, 0.003], ["Cl", "4b", 0.2346, 0.7496, 0.5009]], "relaxed_in": "r²SCAN+rVV10", "before_relaxation": {"source": "a calculated one from the Alexandria database", "space_group": "Pmn2_1", "cell": {"a": 8.556, "b": 7.267, "c": 6.79}, "sites": [["Na", "2a", 0, 0.1664, 0], ["Li", "2a", 0, 0.8169, 0.4952], ["Ag", "4b", 0.2459, 0.3251, 0.5002], ["Cl", "2a", 0, 0.1352, 0.5996], ["Cl", "2a", 0, 0.8194, 0.1435], ["Cl", "4b", 0.2312, 0.6705, 0.6117]]}}, "values": {"formation_energy_eV_per_atom": -1.384, "energy_above_hull_meV_per_atom": 20, "cohesive_energy_eV_per_atom": 3.18, "band_gap_eV": 1.87, "density_g_per_cm3": 3.97, "volume_Å3_per_atom": 20.25, "magnetic_order": "none", "dimensions_of_bonding": 3, "is_polar": false, "nearest_neighbours_Å": {"Li–Cl": 2.54, "Ag–Cl": 2.7, "Na–Cl": 2.73}, "neighbours": {"Na": "6 Cl (1 at 2.73, 3 at 2.74 and 2 at 2.87 Å) [NaCl₆ octahedron]", "Li": "6 Cl at 2.54 to 2.79 Å [LiCl₆ octahedron]", "Ag": "6 Cl (2 at 2.70 and 4 at 2.74 Å) [AgCl₆ octahedron, angles 86 to 94°]", "Cl1": "2 Li at 2.69 and 2.79 Å, 2 Ag at 2.70 Å and 2 Na at 2.73 and 2.74 Å", "Cl2": "2 Li at 2.69 and 2.78 Å, 2 Ag at 2.70 Å and 2 Na at 2.74 Å", "Cl3": "1 Li at 2.54 Å, 4 Ag at 2.74 Å and 1 Na at 2.87 Å"}, "shortest_distances_of_other_pairs_Å": {"Li–Ag": 3.82, "Na–Li": 3.83, "Na–Ag": 3.84, "Ag–Ag": 3.87}, "lowest_mixture_of_other_formulas": [{"formula": "AgCl", "space_group": "Fm-3m", "share_of_atoms": 0.5, "formation_energy_eV_per_atom": -0.673, "structure_is_from": "the Materials Project"}, {"formula": "LiCl", "space_group": "Fm-3m", "share_of_atoms": 0.25, "formation_energy_eV_per_atom": -2.126, "structure_is_from": "the Materials Project"}, {"formula": "NaCl", "space_group": "Fm-3m", "share_of_atoms": 0.25, "formation_energy_eV_per_atom": -2.147, "structure_is_from": "the Materials Project"}], "energy_above_that_mixture_meV_per_atom": 20}, "notes_on_the_results": {"notes": ["The crystal's relaxation moved far from the starting structure.", "The crystal's structure is within 0.1 Å of space group I4/mmm.", "Through its 6 Cl, Na shares edges with 4 Li and 8 Ag, and corners with 4 Na (Na–Cl–Na 179°) and 2 Li. Through its 6 Cl, Li shares edges with 4 Na and 8 Ag, and corners with 2 Na and 4 Li (Li–Cl–Li 179°). Through its 6 Cl, Ag shares edges with 4 Na, 4 Li and 4 Ag, and corners with 6 Ag (Ag–Cl–Ag 173 to 179°).", "No moments survive from a start with parallel spins.", "Whether the band gap is direct is left open, since the calculated cell is nearly 2 copies of a smaller one, whose bands it folds together."], "on_the_method": {"known_error": "On compounds with a large volume per atom in our tests, it missed measured formation enthalpies by 0.06 eV per atom and volumes by 1.7% on average. Its competing phases and elements may have used any of our builds. Put on one zero, their energies agreed within 0.13 meV per atom in nine of ten, but about one magnetic run in fifty ended in another state."}}, "run_times": {"relaxation_and_ground_state": ["The learned potential PET-MAD, first guess at the structure, which DFT may not use (16 atoms): 14 s on 4 vCPUs (Intel Xeon).", "r²SCAN+rVV10 single point (16 atoms, 24 k-points, spin-polarised): 22 s on 4 vCPUs (AMD EPYC).", "r²SCAN+rVV10 relaxation, 3 runs (16 atoms): from 11 s (36 k-points, 6 steps) to 25 s (24 k-points, 15 steps) on 16 vCPUs, summing to 50 s.", "r²SCAN+rVV10 single point with band energies (16 atoms, 36 k-points, bands at 72 k-points): 7 s on 16 vCPUs (AMD EPYC).", "r²SCAN+rVV10 single point with band energies (16 atoms, 36 k-points, bands at 15 k-points): 21 s on 4 vCPUs (Intel Xeon).", "Together these used 19 vCPU-minutes."]}}